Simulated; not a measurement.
{"reaction": "Ca(tfac)2 → Ca(tfac) + tfac", "what": "Loss of tfac from bis(trifluoroacetylacetonato)calcium as a radical, in the gas", "ligands": {"tfac": "trifluoroacetylacetonato"}, "about": "Each species is calculated as one uncharged molecule in vacuum, in its lowest form found, whatever its form in a real solid, liquid or vapour. Molecules are chosen to fill series, and some have never been made.", "series": ["Loss of tfac from M(tfac)2 as a radical, in the gas", "Loss of X from CaX2 as a radical, in the gas"], "method": {"program": "The DFT code, in Gaussian basis sets, with all electrons and scalar relativity (X2C).", "structures": "Shapes, conformers and spins were searched with the learned potential OrbMol-v2. The lowest few of each spin were then relaxed in PBE0-D3(BJ), which also gave the harmonic vibrations. That used x2c-TZVPPall on C and H, and the energies' basis on other atoms.", "energies": "Single points on those structures, each with a search for lower electronic states, in x2c-TZVPPall (quadruple zeta from K on) with added diffuse functions, and with no counterpoise correction. Open shells are unrestricted, and so is a singlet where that lowers it. Each species has the spin that is lowest in ωB97M-V, which is the main method. ωB97M(2) is a double hybrid.", "CCSD(T)": "On restricted Hartree–Fock orbitals, in x2c-TZVPPall, plus MP2's change on going to x2c-QZVPPall with added diffuse functions. Hf to Hg instead have cc-pwCVTZ-PP and cc-pwCVQZ-PP, with core potentials. The valence is correlated, with any shells just under it, and the rest is frozen. It isn't extrapolated to a complete basis.", "thermal_terms": "An ideal gas at 1 bar, of rigid rotors with PBE0-D3(BJ)'s unscaled harmonic vibrations. The entropy of modes under about 100 cm⁻¹ is damped by Grimme's formula. Only one conformer counts, so entropies and free energies of floppy molecules are rough. All the methods share these terms, and the spin–orbit shift.", "charges_and_bond_orders": "Intrinsic charges and spin populations come from the DFT code's own form of intrinsic atomic orbitals, and bond orders are Wiberg–Mayer indices in similar orbitals.", "spin_orbit_coupling": "Only degenerate radicals' first-order lowering is counted, from their PBE0 orbitals, or for a free atom from the DFT code's built-in PBE atom."}, "check_against_measurements": "This reaction counts as unchecked, as the check had too few cases like it. On 36 measured main-group bond enthalpies (nearly all to H, halogens or alkyls, and none of them to Ga or In), ωB97M-V is off by a mean of 10 kJ/mol (3.1%), and passes the marks that were set beforehand.", "check_of_the_search": "Of 139 random reactions that were searched again, with 2.5 times the effort and other random starts, 0 of 263 species and 2 of 32 saddles came out over 4 kJ/mol lower. The largest fall in a barrier was 41 kJ/mol (13%). The reaction enthalpies moved by a mean of 0.1 kJ/mol (0.04%). That leaves out 1 whose repeat hadn't ended.", "products_less_reactants": {"enthalpy_at_298_K_kJ_per_mol": {"ωB97M-V": 538.0, "PBE0-D3(BJ)": 522.1, "r²SCAN-D4": 526.7, "ωB97M(2)": 524.9, "CCSD(T)": 533.3}, "agreement": "The 5 values agree on its sign. They span 16 kJ/mol, or 3% of ωB97M-V's.", "its_parts_kJ_per_mol": {"ωB97M-V electronic energy": 547.3, "spin–orbit shift": 0.0, "PBE0-D3(BJ) zero-point energy": -8.5, "heating to 298 K": -0.8}, "PBE0-D3(BJ)_entropy_at_298_K_J_per_mol_K": 202, "ωB97M-V_Gibbs_energy_at_1_bar_kJ_per_mol": {"298 K": 478, "500 K": 434, "700 K": 390}, "D3(BJ)_dispersion's_part_of_PBE0's_value_kJ_per_mol": 8.3}, "the_broken_bond_in_PBE0-D3(BJ)": {"ligand": "tfac", "binds": "by 2 of its 2 possible donor atoms", "distances_Å": {"Ca–O": [2.226, 2.227]}, "sum_of_those_bonds'_orders": 0.32, "ligand's_intrinsic_charge_e": -0.91, "ligand's_Bader_charge_e": -0.84, "electronic_energy_to_part_the_unrelaxed_fragments_kJ_per_mol": 578, "their_relaxation_afterwards_kJ_per_mol": {"the rest": -1, "the ligand": -46}}, "ceilings_on_the_rate": {"method": "A rough ceiling, as no path was searched: the equilibrium constant, times the rate at which the two products would rejoin if every collision of hard spheres 5 Å across did so, and at most kT/h. A barrier to rejoining, a change of spin or the need to line up makes the real rate lower, perhaps by powers of ten. It's the forward rate alone, in the high-pressure limit, so a small molecule at a reactor's pressure can be far slower, and a surface far faster. The rates aren't checked against measurements, and an error of 10 kJ/mol changes one 8-fold at 300 °C. The methods share their entropies, whose error can be tenfold too, and isn't in the spread.", "200 °C": {"log10_of_the_rate_per_s": {"ωB97M-V": -38.9, "PBE0-D3(BJ)": -37.2, "r²SCAN-D4": -37.7, "ωB97M(2)": -37.5, "CCSD(T)": -38.4}, "spread_across_methods_in_powers_of_ten": 1.8, "in_ωB97M-V": {"set_by": "the products' parting", "ΔH_kJ_per_mol": 536, "log10_of_the_prefactor_of_exp(−ΔH/RT)_per_s": 20.2}}, "300 °C": {"log10_of_the_rate_per_s": {"ωB97M-V": -28.5, "PBE0-D3(BJ)": -27.1, "r²SCAN-D4": -27.5, "ωB97M(2)": -27.3, "CCSD(T)": -28.1}, "spread_across_methods_in_powers_of_ten": 1.4, "in_ωB97M-V": {"set_by": "the products' parting", "ΔH_kJ_per_mol": 535, "log10_of_the_prefactor_of_exp(−ΔH/RT)_per_s": 20.2}}, "400 °C": {"log10_of_the_rate_per_s": {"ωB97M-V": -21.2, "PBE0-D3(BJ)": -20.0, "r²SCAN-D4": -20.3, "ωB97M(2)": -20.2, "CCSD(T)": -20.8}, "spread_across_methods_in_powers_of_ten": 1.2, "in_ωB97M-V": {"set_by": "the products' parting", "ΔH_kJ_per_mol": 534, "log10_of_the_prefactor_of_exp(−ΔH/RT)_per_s": 20.2}}}, "species": [{"species": "Ca(tfac)2", "name": "bis(trifluoroacetylacetonato)calcium", "formula": "C10H8CaF6O4", "spin": "singlet", "starts_relaxed": {"by the learned potential": 32, "by DFT, until clearly higher": 3}, "in_PBE0-D3(BJ)": {"bonds_to_the_centre": [{"ligand": "tfac", "count": 2, "binds": "by 2 of its 2 possible donor atoms", "distances_Å": {"Ca–O": [2.226, 2.227]}, "sum_of_those_bonds'_orders": 0.32, "ligand's_intrinsic_charge_e": -0.91}], "angles_degrees": {"O–Ca–O": [79, 125, 126, 129]}, "centre's_charge_e": {"intrinsic": 1.81, "Bader": 1.68}, "dipole_moment_D": 4.07, "highest_filled_level_eV": -7.27, "orbital_gap_eV": 5.15, "zero_point_energy_kJ_per_mol": 470.2, "entropy_at_298_K_J_per_mol_K": 662, "strongest_harmonic_infrared_bands_[cm⁻¹,km/mol]": [[1188, 478], [1328, 818], [1531, 661], [1579, 571], [1680, 1277]], "atoms_Å": "Ca 0.000 0.000 0.000; F -3.340 -4.476 0.253; C -2.095 -4.026 0.079; F -1.675 -4.455 -1.114; F -1.326 -4.596 1.011; C -1.978 -2.494 0.161; O -0.805 -2.077 -0.002; C -3.131 -1.762 0.397; C -3.165 -0.353 0.492; C -4.479 0.317 0.758; O -2.160 0.391 0.372; H -4.058 -2.301 0.515; H -4.402 0.892 1.683; H -5.305 -0.387 0.836; H -4.682 1.031 -0.043; F 4.704 2.609 1.522; C 3.635 1.918 1.927; F 4.074 0.834 2.572; F 2.975 2.676 2.807; C 2.699 1.507 0.777; O 1.697 0.855 1.163; C 3.042 1.884 -0.511; C 2.272 1.576 -1.655; C 2.760 2.036 -2.995; O 1.192 0.933 -1.632; H 3.952 2.445 -0.649; H 2.920 1.162 -3.630; H 1.982 2.636 -3.470; H 3.680 2.613 -2.935"}}, {"species": "Ca(tfac)", "name": "(trifluoroacetylacetonato)calcium", "formula": "C5H4CaF3O2", "spin": "doublet", "⟨S²⟩_in_ωB97M-V": 0.75, "starts_relaxed": {"by the learned potential": 24, "by DFT, until clearly higher": 2}, "in_PBE0-D3(BJ)": {"bonds_to_the_centre": [{"ligand": "tfac", "count": 1, "binds": "by 2 of its 2 possible donor atoms", "distances_Å": {"Ca–O": [2.196, 2.197]}, "sum_of_those_bonds'_orders": 0.31, "ligand's_intrinsic_charge_e": -0.95}], "angles_degrees": {"O–Ca–O": [79]}, "centre's_charge_e": {"intrinsic": 0.95, "Bader": 0.86}, "centre's_intrinsic_spin_population": 0.95, "dipole_moment_D": 3.12, "highest_filled_level_eV": -3.73, "orbital_gap_eV": 1.51, "zero_point_energy_kJ_per_mol": 235.0, "entropy_at_298_K_J_per_mol_K": 447, "strongest_harmonic_infrared_bands_[cm⁻¹,km/mol]": [[1191, 199], [1249, 173], [1331, 336], [1582, 228], [1683, 647]], "atoms_Å": "Ca 0.000 0.000 0.000; F -1.045 4.028 -2.510; C -1.050 4.227 -1.190; F -2.013 5.111 -0.918; F 0.116 4.784 -0.855; C -1.228 2.889 -0.454; O -0.324 2.054 -0.711; C -2.320 2.738 0.384; C -2.578 1.553 1.107; C -3.787 1.489 1.988; O -1.849 0.528 1.061; H -3.005 3.564 0.490; H -4.363 2.412 1.980; H -4.418 0.661 1.661; H -3.470 1.264 3.008"}}, {"species": "tfac", "name": "the neutral radical of the trifluoroacetylacetonato ligand", "formula": "C5H4F3O2", "smiles": "CC(=O)C=C([O])C(F)(F)F", "spin": "doublet", "⟨S²⟩_in_ωB97M-V": 0.773}], "run_times": ["search over shapes, conformers and spins, with the learned potential OrbMol-v2, 3 runs (14 to 29 atoms): 53 to 220 s each on 4 vCPUs (AMD EPYC).", "PBE0-D3(BJ) relaxations and vibrations, in the DFT code (29 atoms): 795 s on 16 vCPUs (AMD EPYC).", "single points in four functionals, with PBE0's charges and bond orders, in the DFT code (29 atoms): 247 s on 16 vCPUs (AMD EPYC).", "PBE0-D3(BJ) relaxations and vibrations, in the DFT code, 2 runs (14 to 15 atoms): 89 to 623 s each on 8 vCPUs (AMD EPYC).", "single points in four functionals, with PBE0's charges and bond orders, in the DFT code, 2 runs (14 to 15 atoms): 87 to 573 s each on 8 vCPUs (AMD EPYC).", "CCSD(T) in a triple-zeta basis, and MP2 in a quadruple-zeta one, in the DFT code, 2 runs (15 to 29 atoms): 62 to 115 s each on one H200.", "CCSD(T) in a triple-zeta basis, and MP2 in a quadruple-zeta one, in the DFT code, in which at least one calculation stopped for want of memory (14 atoms): 217 s on 16 vCPUs (AMD EPYC).", "CCSD(T) in a triple-zeta basis, and MP2 in a quadruple-zeta one, in the DFT code (14 atoms): 1,114 s on 32 vCPUs (AMD EPYC).", "PBE0-D3(BJ) single points of the two unrelaxed fragments, in the DFT code (15 atoms): 32 s on 8 vCPUs (AMD EPYC)."]}